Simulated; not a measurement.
{"formula": "C5H6OS2", "space_group": "Pna2_1", "property": "refractive index and optical absorption", "method": {"name": "r²SCAN+rVV10 by independent particles, moved to HSE06's gap, without excitons, local fields, phonons or spin–orbit coupling", "program": "dft", "known_error": "In our tests on three crystals of molecules or rare-gas atoms the refractive index was 6 to 9% too high, partly because their relaxed cells are denser than the measured ones."}, "notes": ["Local fields, which are strong in a molecule or a molecular ion, would lower the index most along its bonds, and can halve the birefringence, though they hardly changed a carbonate's.", "The onsets rest on HSE06's gap, which is too narrow in such crystals, and leave out excitons, which lower a real edge and so take back much of that error, or reverse it. In our two tests, that gap lay 0.3 and 0.4 eV above the measured edge of absorption.", "Coordinates of k are in the reciprocal axes of the conventional cell.", "The remaining notes are on the crystal's structure and ground state.", "In a crystal of molecules, the gap in r²SCAN+rVV10 was typically 35 to 45% narrower than by G₀W₀ in our tests."], "structure": {"cell": {"a": 19.332, "b": 3.905, "c": 7.932}, "sites": [["C", "4a", 0.0336, 0.2113, 0], ["C", "4a", 0.064, 0.3633, 0.1605], ["C", "4a", 0.0782, 0.2609, 0.8581], ["C", "4a", 0.1376, 0.4337, 0.8966], ["C", "4a", 0.1715, 0.4365, 0.5617], ["H", "4a", 0.0305, 0.5688, 0.2055], ["H", "4a", 0.0658, 0.1622, 0.7341], ["H", "4a", 0.0677, 0.1727, 0.261], ["H", "4a", 0.1218, 0.5601, 0.5383], ["H", "4a", 0.1667, 0.1591, 0.5522], ["H", "4a", 0.2101, 0.5281, 0.4718], ["O", "4a", 0.0237, 0.9291, 0.5002], ["S", "4a", 0.1475, 0.5413, 0.1088], ["S", "4a", 0.2037, 0.5585, 0.7662]], "relaxed_in": "r²SCAN+rVV10", "starting_structure": "a measured one from the Crystallography Open Database"}, "values": {"refractive_index_at_long_wavelengths": 1.91, "electronic_permittivity": 3.66, "refractive_index_at_589_nm": 1.99, "refractive_index_at_589_nm_by_polarisation": {"along a": 2.18, "along b": 1.78, "along c": 2.0}, "birefringence_at_long_wavelengths": 0.326, "birefringence_at_589_nm": 0.396, "abbe_number": 14, "onset_of_direct_absorption_at_1_per_μm_eV": 4.03, "onset_above_band_gap_eV": 0.06, "onset_of_direct_absorption_at_10_per_μm_eV": 4.07, "direct_absorption_at_589_nm_per_μm": 0, "efficiency_of_an_ideal_solar_cell_0.5_μm_thick_by_direct_absorption_percent": 0.0}, "ground_state": {"method": "r²SCAN+rVV10", "program": "dft", "energy_above_hull_meV_per_atom": 172, "magnetic_order": "none"}, "notes_on_the_results": {"notes": ["Every transition is moved up by 0.76 eV, which makes the least direct gap 4.03 eV, as in HSE06. The band gap in HSE06 is 3.97 eV, and without phonons nothing is absorbed between the two.", "The transition across r²SCAN+rVV10's least direct gap, at a point near k = (0, 0.24, 0), is weak: its Kane energy 2|p|²/m is 0.43 eV, as a mean over polarisations (1.3 along a, 0.00 along b and 0.00 along c). The first transition at that point whose mean Kane energy is 1 eV or more lies 0.09 eV higher. But absorption is strong just above that gap, so the transition across the least direct gap doesn't describe the edge.", "The polarisations' onsets lie close together: their spread, from where one reaches 1 per μm to where all do, is 0.02 eV.", "Up to 11 eV, the mean ε₂, smoothed by 0.1 eV, has peaks of 10 at 4.2 eV and 1.7 at 7.3 eV.", "The remaining notes are on the crystal's structure and ground state.", "Its volume ends 6% smaller than in the measured structure from which it began. The calculation leaves out thermal and zero-point expansion.", "Another structure of this formula, in space group P2_1/c, made of separate C₅H₆OS₂ molecules whose atoms are bonded differently, lies 23 meV per atom below the crystal."]}, "run_times": {"this_property": ["HSE06 single point with band energies (56 atoms, 15 k-points, bands at 9 k-points): 1.7 min on 16 vCPUs (Intel Xeon).", "r²SCAN+rVV10 single point with independent-particle optics (56 atoms, 30 k-points, 229 bands, k·p interpolation between the k-points): 41 s on 16 vCPUs (Intel Xeon).", "r²SCAN+rVV10 single point with independent-particle optics (56 atoms, 30 k-points, 1 k-point for the optics, 80 empty bands): 35 s on 16 vCPUs (Intel Xeon).", "Together these used 48 vCPU-minutes."]}}